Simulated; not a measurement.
{"formula": "PuHCl", "space_group": "R-3m", "property": "relaxed structure and formation energy", "method": {"name": "r²SCAN+rVV10", "program": "dft", "known_error": "On compounds of Pa to Cm in our tests, with or without rVV10, it missed over 50 measured formation enthalpies by 0.07 to 0.08 eV per atom and 147 volumes by 2.2% on average."}, "notes": ["A learned potential took the relaxation's first steps, and DFT finished it. No distortion of lower symmetry was looked for, except any that an order of spins or orbitals brings, so the crystal may be unstable against one.", "The values with spin–orbit coupling rest on a further run, with no atom moved and the spins started along c. All the others leave it out. With Pa to Cm we haven't tested the coupling's effect on the formation energy against measurement, and it can differ much between functionals and between programs.", "The hull is built from a list of measured and predicted phases of these elements, in the same method. Most of those were relaxed by a learned potential and then loosely by DFT, which in a few left the potential's cell as it was.", "In our tests the cohesive energies of Th to Cm missed by up to 1 eV per atom.", "The density takes Pu's mass number as 244.", "The formation energy leaves out zero-point energy, which matters with so much hydrogen.", "The formation energy is relative to distorted δ-Pu (not its usual form, antiferromagnetic in r²SCAN+rVV10, unlike the real metal), H₂ molecules and Cl₂ molecules.", "Our list of phases has no other structure of this formula, so none was compared.", "A partly filled 5f shell has several states in r²SCAN, and a calculation can end in one that is up to 0.1 eV per atom above the lowest, with another gap and another ranking of the magnetic orders.", "The moments on plutonium are the spins alone, without the orbital moment, which opposes the spin and is usually as large or larger. The real moments on plutonium, and their order, may be quite different, or they may vanish. With five 5f electrons plutonium's real moment is about 1 μB at most, and with six it is zero, so a larger spin here doesn't mean a larger real moment.", "Plutonium has no stable isotope, so this crystal is radioactive.", "r²SCAN+rVV10 can choose the wrong magnetic order, or give one to a crystal that really has none."], "structure": {"cell": {"a": 3.857, "c": 27.849}, "sites": [["Pu", "6c", 0, 0, 0.1144], ["H", "6c", 0, 0, 0.196], ["Cl", "6c", 0, 0, 0.3852]], "relaxed_in": "r²SCAN+rVV10", "before_relaxation": {"source": "a calculated one, made by putting other elements into a structure from the Materials Project or the Crystallography Open Database and relaxing it with the learned potential PET-OMat", "space_group": "R-3m", "cell": {"a": 3.927, "c": 28.713}, "sites": [["Pu", "6c", 0, 0, 0.1174], ["H", "6c", 0, 0, 0.1967], ["Cl", "6c", 0, 0, 0.392]]}}, "values": {"formation_energy_eV_per_atom": -1.441, "energy_above_hull_meV_per_atom": 40, "cohesive_energy_eV_per_atom": 3.89, "band_gap_eV": 0.4, "gap_is_direct": false, "least_direct_gap_eV": 0.41, "density_g_per_cm3": 7.79, "volume_Å3_per_atom": 19.94, "magnetic_order": "antiferromagnetic", "kind_of_order_is_decided_in_this_method": true, "net_moment_μB_per_formula_unit": 0.0, "formation_energy_with_spin_orbit_eV_per_atom": -1.408, "band_gap_with_spin_orbit_eV": 0.31, "dimensions_of_bonding": 2, "is_polar": false, "nearest_neighbours_Å": {"Pu–H": 2.27, "Pu–Cl": 2.83}, "neighbours": {"Pu": "4 H (1 at 2.27 and 3 at 2.32 Å) and 3 Cl at 2.83 Å", "H": "4 Pu (1 at 2.27 and 3 at 2.32 Å)", "Cl": "3 Pu at 2.83 Å"}, "shortest_distances_of_other_pairs_Å": {"Pu–Pu": 3.66}, "lowest_mixture_of_other_formulas": [{"formula": "PuH2", "space_group": "Fm-3m", "share_of_atoms": 0.5, "formation_energy_eV_per_atom": -0.624, "structure_is_from": "the Materials Project"}, {"formula": "Pu2Cl5", "space_group": "C2/c", "share_of_atoms": 0.467, "formation_energy_eV_per_atom": -2.505, "structure_is_from": "OQMD"}, {"formula": "Pu", "share_of_atoms": 0.033}], "energy_above_that_mixture_meV_per_atom": 40}, "notes_on_the_results": {"notes": ["Through its 4 H and 3 Cl, Pu shares edges with 9 Pu.", "The strongest bonds, judged by their lengths, form layers, and the shortest contact between those is Cl–Cl at 3.65 Å.", "The band gap is indirect, from a point near k = (0.33, 0.33, 0) to the zone-boundary point k = (0, 0.5, 1). The least direct gap lies at a point near k = (0.33, 0.33, 0). r²SCAN puts the filled 5f levels of plutonium too high and the empty ones too low, so the real gap may be much wider than r²SCAN's. Here k is in the reciprocal axes of the conventional cell.", "Spin–orbit coupling changes the gap by at most a third, and on average narrows the direct gaps by under a third of the least one, so the bands are taken not to be inverted by it."]}, "run_times": {"relaxation_and_ground_state": ["r²SCAN+rVV10 single point, 4 runs (6 atoms, spin-polarised): from 59 s to 83 s (both of those: 338 k-points, light settings) on 4 vCPUs (Intel Xeon), summing to 4.6 min.", "r²SCAN+rVV10 single point, 6 runs (12 atoms, spin-polarised, light settings): from 19 s (169 k-points) to 48 s (196 k-points) on 16 vCPUs (Intel Xeon), summing to 3.0 min.", "r²SCAN+rVV10 relaxation, 4 runs (6 atoms, spin-polarised): from 36 s (784 k-points, 2 steps) to 1.7 min (432 k-points, 11 steps) on 16 vCPUs, summing to 4.2 min.", "r²SCAN+rVV10 single point with band energies (6 atoms, 432 k-points, bands at 105 k-points, spin-polarised): 34 s on 16 vCPUs (Intel Xeon).", "r²SCAN+rVV10 single point with band energies, 2 runs (6 atoms, spin-polarised): 64 s (100 k-points, bands at 11 k-points) and 84 s (432 k-points, bands at 18 k-points) on 4 vCPUs (Intel Xeon).", "r²SCAN+rVV10+SOC single point with band energies (6 atoms, 100 k-points, bands at 11 k-points): 79 s on 4 vCPUs (AMD EPYC).", "r²SCAN+rVV10+SOC single point with band energies (6 atoms, 100 k-points, with a search for the band edges over many further k-points): 76 s on 16 vCPUs (Intel Xeon).", "Together these used 3.0 vCPU-hours."]}}